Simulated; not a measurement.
{"formula": "HgRuBr6", "space_group": "C2/m", "property": "relaxed structure and formation energy", "method": {"name": "r²SCAN+rVV10", "program": "dft", "known_error": "On layered crystals in our tests, it missed measured formation enthalpies by 0.08 eV per atom and volumes by 1.9% on average. Its competing phases and elements may have used any of our builds. Put on one zero, their energies agreed within 0.13 meV per atom in nine of ten, but about one magnetic run in fifty ended in another state."}, "notes": ["The values with spin–orbit coupling rest on a further run, with no atom moved and the spins started along c. All the others leave it out.", "The hull is built from a list of measured and predicted phases of these elements, in the same method. Most of those were relaxed by a learned potential and then loosely by DFT, which in a few left the potential's cell as it was.", "In our tests the cohesive energies of 22 transition metals missed by 0.4 eV per atom on average, and a compound carries its elements' errors in proportion.", "A label such as Br1 counts that element's sites, in the structure's order.", "The formation energy is relative to solid Hg, hcp Ru and solid Br₂.", "Our list of phases has no other structure of this formula, so none was compared.", "Its gap is called direct or indirect in the zone of the magnetic cell, which is twice as large as the crystal's primitive cell and folds its bands.", "Without a U, the gap in r²SCAN+rVV10 of a compound with moments on an open d shell can be several times too narrow.", "The magnetic orders were compared without spin–orbit coupling, which is strong on Ru, and can change which is lowest.", "r²SCAN+rVV10 can choose the wrong magnetic order, or give one to a crystal that really has none."], "structure": {"cell": {"a": 6.803, "b": 10.929, "c": 6.664, "beta": 110.66}, "sites": [["Hg", "2a", 0, 0, 0], ["Ru", "2d", 0, 0.5, 0.5], ["Br", "4i", 0.2763, 0, 0.7143], ["Br", "8j", 0.2252, 0.3378, 0.7374]], "relaxed_in": "r²SCAN+rVV10", "before_relaxation": {"source": "a calculated one from the Alexandria database", "space_group": "C2/m", "cell": {"a": 7.164, "b": 11.709, "c": 7.126, "beta": 113.43}, "sites": [["Hg", "2a", 0, 0, 0], ["Ru", "2d", 0, 0.5, 0.5], ["Br", "4i", 0.2919, 0, 0.6997], ["Br", "8j", 0.2275, 0.3488, 0.733]]}}, "values": {"formation_energy_eV_per_atom": -0.402, "energy_above_hull_meV_per_atom": 16, "cohesive_energy_eV_per_atom": 2.44, "band_gap_eV": 0.68, "gap_is_direct": false, "least_direct_gap_eV": 0.76, "density_g_per_cm3": 5.6, "volume_Å3_per_atom": 28.98, "magnetic_order": "antiferromagnetic", "kind_of_order_is_decided_in_this_method": true, "net_moment_μB_per_formula_unit": 0.0, "formation_energy_with_spin_orbit_eV_per_atom": -0.399, "band_gap_with_spin_orbit_eV": 0.61, "dimensions_of_bonding": 2, "is_polar": false, "nearest_neighbours_Å": {"Ru–Br": 2.43, "Hg–Br": 2.72}, "neighbours": {"Hg": "6 Br (4 at 2.72 and 2 at 3.11 Å)", "Ru": "6 Br (2 at 2.43 and 4 at 2.51 Å) [RuBr₆ octahedron]", "Br1": "1 Ru at 2.43 Å and 1 Hg at 3.11 Å (Ru–Br–Hg 178°)", "Br2": "1 Ru at 2.51 Å and 1 Hg at 2.72 Å (Ru–Br–Hg 94°)"}, "shortest_distances_of_other_pairs_Å": {"Hg–Ru": 3.83}, "lowest_mixture_of_other_formulas": [{"formula": "RuBr4", "space_group": "Pbca", "share_of_atoms": 0.625, "formation_energy_eV_per_atom": -0.344, "structure_is_by_analogy": true}, {"formula": "HgBr2", "space_group": "Cmc2_1", "share_of_atoms": 0.375, "formation_energy_eV_per_atom": -0.542, "structure_is_from": "the Materials Project"}], "energy_above_that_mixture_meV_per_atom": 16}, "notes_on_the_results": {"notes": ["DFT reaches this structure both by itself and after a learned potential has taken the relaxation's first steps. No distortion of lower symmetry was looked for, except any that an order of spins or orbitals brings, so the crystal may be unstable against one.", "Through its 6 Br, Hg shares edges with 2 Ru, and corners with 2 Ru. Through its 6 Br, Ru shares edges with 2 Hg, and corners with 2 Hg.", "The strongest bonds, judged by their lengths, form layers, and the shortest contact between those is Br–Br at 3.72 Å."]}, "run_times": {"relaxation_and_ground_state": ["The learned potential PET-MAD, first guess at the structure, which DFT may not use (8 atoms): 11 s on 4 vCPUs (Intel Xeon).", "r²SCAN+rVV10 single point, 6 runs (8 atoms): from 5 s (63 k-points, light settings) to 15 s (64 k-points, spin-polarised, light settings) on 4 vCPUs, summing to 56 s.", "r²SCAN+rVV10 single point, 10 runs (spin-polarised): from 3 s to 13 s (both of those: 16 atoms, 32 k-points, light settings) on 16 vCPUs, summing to 86 s.", "r²SCAN+rVV10 relaxation, 5 runs (spin-polarised): from 7 s (8 atoms, 180 k-points, 2 steps) to 16 s (16 atoms, 90 k-points, 5 steps) on 16 vCPUs (AMD EPYC), summing to 56 s.", "r²SCAN+rVV10 single point with band energies, 3 runs (16 atoms, spin-polarised): from 18 s (32 k-points, bands at 12 k-points) to 22 s (90 k-points, bands at 59 k-points) on 16 vCPUs, summing to 61 s.", "r²SCAN+rVV10+SOC single point with band energies (16 atoms, 32 k-points, bands at 12 k-points): 48 s on 16 vCPUs (Intel Xeon).", "Together these used 71 vCPU-minutes."]}}